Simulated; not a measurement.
{"formula": "SbPoCl", "space_group": "P6_3mc", "property": "phonon spectrum", "method": {"name": "harmonic phonons by finite displacements in r²SCAN+rVV10", "program": "The DFT code for the forces and phonopy 4.13 for the interpolation, with our own scripts for the force constants and sums", "known_error": "In our tests of r²SCAN on insulators without moments, the highest optical frequency at Γ, without any longitudinal shift, was typically 1.3% from the measured one (91 crystals) and the entropy at 298 K 1.2% (62), with nine in ten within about 6 and 4%, but one soft polar mode was 30% too low."}, "notes": ["The force constants are from frozen waves at 4 distinct wavevectors, on a superlattice that is at least 8 Å across.", "The LO–TO splitting is from Born charges and ε∞ found by perturbation theory with r²SCAN.", "The sums over the modes are given whether or not the crystal survives to each temperature, and leave out anharmonicity and thermal expansion.", "An instability between the calculated wavevectors could be missed, as could a weak one to a uniform strain.", "The Debye temperature is that of a Debye spectrum with the same mean frequency, and can lie far from the usual one, which rests on the sound waves.", "The dispersion's lines are in the reciprocal axes of the conventional cell, and run from Γ up to the wave that doubles the primitive cell. A point with * is interpolated, which is least sure for the lowest branches, and can make a real mode imaginary. At ζ = 0 the longitudinal modes have their shift for that direction. On a superlattice under 10 Å across, a low mode with * can be off by half or more, as one was in our test of HfVGe. Here the interpolation may well make the lowest modes too soft.", "Wavevectors q are in the reciprocal axes of the conventional cell.", "The vibrations are calculated without spin–orbit coupling, which can shift them with such heavy atoms.", "The remaining notes are on the crystal's structure and ground state.", "Nearly all the compounds of Po from which the hull is built are copies of like elements' compounds, so a missing competing phase is likelier than usual.", "The ground state's two gaps alone don't show whether spin–orbit coupling has inverted the bands.", "Without spin–orbit coupling, the gap in r²SCAN+rVV10 of a compound of Pb, Bi or Po can be far wider than the real one, as it is in PbTe and Bi₂Te₃.", "With spin–orbit coupling a gap in r²SCAN+rVV10 is usually too narrow, unless the bands are inverted, so it needn't be nearer the real one than the gap without."], "caution": "Some of these results are doubtful; see the notes after them.", "structure": {"cell": {"a": 4.219, "c": 12.374}, "sites": [["Sb", "2b", "1/3", "2/3", 0], ["Po", "2b", "1/3", "2/3", 0.3562], ["Cl", "2a", 0, 0, 0.1404]], "relaxed_in": "r²SCAN+rVV10", "starting_structure": "a calculated one, made by putting other elements into a structure from the Materials Project or the Crystallography Open Database, with its cell estimated from like compounds, by learned potentials and a fit to DFT's volumes"}, "values": {"has_imaginary_modes": false, "highest_frequency_cm-1": 206, "optical_frequencies_at_gamma_cm-1": [20, 20, 48, 80, 80, 106, 106, 118, 118, 118, 120, 120, 144, 179, 206], "frequencies_at_zone_boundary_cm-1": {"A": [16, 16, 16, 16, 33, 33, 93, 93, 93, 93, 120, 120, 120, 120, 150, 150, 202, 202], "M": [42, 45, 49, 51, 66, 68, 70, 75, 77, 96, 114, 117, 120, 124, 128, 132, 161, 164], "L": [46, 46, 48, 48, 63, 63, 77, 77, 83, 83, 116, 116, 123, 123, 130, 130, 163, 163]}, "dispersion_cm-1": {"(ζ, 0, 0)": {"ζ = 0": [0, 0, 0, 20, 20, 48, 80, 106, 106, 118, 118, 118, 120, 120, 144, 162, 179, 206], "ζ = 1/8": [17, 18, 27, 33, 36, 42, 78, 103, 104, 117, 120, 120, 120, 125, 142, 158, 172, 186], "ζ = 1/4*": [14, 31, 39, 40, 58, 62, 89, 94, 105, 109, 113, 115, 122, 123, 142, 154, 162, 169], "ζ = 3/8*": [32, 42, 44, 47, 64, 72, 78, 87, 90, 96, 112, 116, 120, 126, 133, 139, 160, 164], "ζ = 1/2": [42, 45, 49, 51, 66, 68, 70, 75, 77, 96, 114, 117, 120, 124, 128, 132, 161, 164]}, "(ζ, ζ, 0)": {"ζ = 0": [0, 0, 0, 20, 20, 48, 80, 106, 106, 118, 118, 118, 120, 120, 144, 162, 179, 206], "ζ = 1/6*": [16, 33, 44, 48, 58, 63, 91, 92, 102, 105, 112, 113, 121, 122, 145, 155, 156, 160], "ζ = 1/4*": [22, 43, 52, 56, 66, 67, 85, 89, 89, 95, 105, 114, 120, 122, 138, 142, 147, 152], "ζ = 1/3*": [32, 32, 52, 52, 73, 78, 85, 85, 89, 89, 102, 116, 120, 120, 136, 141, 141, 147], "ζ = 1/2": [42, 45, 49, 51, 66, 68, 70, 75, 77, 96, 114, 117, 120, 124, 128, 132, 161, 164]}, "(0, 0, ζ)": {"ζ = 0": [0, 0, 0, 20, 20, 48, 80, 80, 106, 106, 118, 118, 120, 120, 144, 156, 196, 206], "ζ = 1/8*": [5, 5, 9, 20, 20, 47, 81, 81, 105, 105, 118, 118, 120, 120, 145, 155, 197, 205], "ζ = 1/4*": [10, 10, 18, 19, 19, 44, 84, 84, 102, 102, 119, 119, 120, 120, 146, 154, 198, 205], "ζ = 3/8*": [13, 13, 18, 18, 26, 39, 88, 88, 98, 98, 119, 119, 120, 120, 148, 152, 200, 203], "ζ = 1/2": [16, 16, 16, 16, 33, 33, 93, 93, 93, 93, 120, 120, 120, 120, 150, 150, 202, 202]}}, "density_of_states": {"bin_width_cm-1": 20, "percent_of_modes": [2, 10, 13, 10, 16, 16, 16, 11, 5, 1, 0]}, "mean_frequency_cm-1": 95, "mean_frequency_by_element_cm-1": {"Sb": 103, "Po": 77, "Cl": 106}, "debye_temperature_of_the_mean_frequency_K": 183, "widest_gap_cm-1": 0, "zero_point_energy_meV_per_atom": 17.8, "vibrational_free_energy_meV_per_atom": {"50 K": 16, "100 K": 7, "200 K": -25, "298 K": -69, "600 K": -249, "1000 K": -548}, "vibrational_entropy_J_per_K_mol_atoms": {"50 K": 10.1, "100 K": 22.5, "200 K": 38.2, "298 K": 47.9, "600 K": 65.1, "1000 K": 77.8}, "isochoric_heat_capacity_J_per_K_mol_atoms": {"50 K": 14.0, "100 K": 21.0, "200 K": 23.8, "298 K": 24.4, "600 K": 24.8, "1000 K": 24.9}, "isochoric_specific_heat_at_298_K_J_per_g_K": 0.2, "mean_on_site_force_constant_N_per_m": {"Sb": 93, "Po": 95, "Cl": 25}, "rms_displacement_along_one_axis_at_298_K_Å": null, "rms_displacement_along_one_axis_at_0_K_Å": null, "rms_displacement_by_axis_at_298_K_Å": null}, "ground_state": {"method": "r²SCAN+rVV10", "program": "dft", "energy_above_hull_meV_per_atom": 0, "magnetic_order": "none"}, "notes_on_the_results": {"notes": ["No mode is imaginary at the wavevectors that were calculated. Between them the interpolation dips to 5i cm⁻¹ in a few modes, which is probably its own error. Calculated directly at q = (1/8, 0, 0), where it gave 4i, the lowest mode is 17 cm⁻¹.", "The optical frequencies at Γ are without the shift of the longitudinal modes, which takes none above the highest.", "The zone's boundary is listed only where a wave doubles the cell. The softest mode there has 56% of its kinetic energy on Po and 39% on Sb, and moves the atoms mostly perpendicular to c.", "The spectrum has no gap wider than 6 cm⁻¹.", "The displacements are unsettled and may be far off, and the sums at 50 to 200 K are less sure than the rest, since they rest on the longest waves, which the interpolation makes too soft."]}, "run_times": {"this_property": ["r²SCAN+rVV10 single point (6 atoms, 400 k-points): 50 s on 4 vCPUs (Intel Xeon).", "r²SCAN+rVV10 single point, 29 runs: from 49 s (6 atoms, 400 k-points) to 40 min (48 atoms, 42 k-points) on 16 vCPUs (Intel Xeon), summing to 2.7 h.", "r²SCAN DFPT permittivity and Born charges with their ground state (6 atoms, 243 k-points, 1,536-point k-mesh for the field's response in a reduced basis, 3,872-point k-mesh for the sum of the electric susceptibility): 3.0 min on 16 vCPUs (Intel Xeon).", "phonopy, phonon spectrum and thermal properties from given force constants (6 atoms): 1 s on 4 vCPUs (AMD EPYC).", "phonopy, phonon density of states from given force constants (6 atoms): 2 s on 4 vCPUs (AMD EPYC).", "phonopy, phonon dispersion from given force constants (6 atoms): 1 s on 4 vCPUs (AMD EPYC).", "Together these used 44 vCPU-hours."]}}